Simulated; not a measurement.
{"formula": "Ba4As2S", "space_group": "I-42d", "property": "lattice thermal conductivity", "of": {"temperature_K": 600}, "method": {"name": "the phonons' Boltzmann equation with three-phonon, four-phonon and isotope scattering, and wave-like tunnelling between branches, on forces from r²SCAN+rVV10", "program": "The DFT code, phono3py 4.13 and FourPhonon 1.3, with our own scripts for the force constants", "known_error": "In our test of r²SCAN near 300 K on 7 crystals with such strongly damped phonons, it was typically a factor of 1.4 from the measured value, and mostly too low."}, "notes": ["The crystal is taken as perfectly ordered, and any mixing of its elements on one kind of site, as in a solid solution, would usually lower the conductivity, and greatly if their masses differ widely.", "The conductivity is a mean over directions, for the perfect lattice as it is at 0 K, whether or not that survives to this temperature.", "The force constants were fitted to the forces in 100 randomly displaced supercells, with Born charges found by perturbation theory with r²SCAN.", "The strongest bonds set the cubic forces' share, which says little of a loosely held atom.", "The carriers' medians are weighted by the heat that each mode carries, and that of the free path needn't be the product of the other two. These medians follow whichever modes still carry the heat, so more scattering can raise them.", "Branches are counted from the lowest at each wavevector.", "The phonons' mesh has 686 wavevectors, and a listed mode's share of the heat is that of all its equivalent wavevectors together. The modes nearest Γ also stand for the longer waves that the mesh misses, so their shares, and those of the lowest frequencies, depend on the mesh. The four-phonon rates are sampled at random, so the lifetime and share of a mode that is scattered mostly that way can be far off.", "Tunnelling between branches is in the conductivity, and is left out of the shares of the heat and of the medians.", "Wavevectors q are in the reciprocal axes of the conventional cell.", "The remaining notes are on the crystal's structure and ground state.", "The gap in r²SCAN+rVV10 is typically 20 to 30% too narrow, by our tests."], "caution": "Some of these results are doubtful; see the notes after them.", "structure": {"cell": {"a": 9.819, "c": 9.806}, "sites": [["Ba", "16e", 0.0692, 0.1837, 0.3083], ["As", "8d", 0.3729, 0.25, 0.125], ["S", "4a", 0, 0, 0]], "relaxed_in": "r²SCAN+rVV10", "starting_structure": "a guess, made by putting other elements into another crystal's structure, and relaxing or resizing it with learned potentials"}, "values": {"conductivity_W_per_m_K": 0.62, "conductivity_by_axis_W_per_m_K": {"a": 0.61, "b": 0.61, "c": 0.63}, "isotopically_pure_conductivity_W_per_m_K": 0.62, "conductivity_in_100_nm_grains_W_per_m_K": 0.55, "conductivity_by_axis_within_one_100_nm_grain_W_per_m_K": {"a": 0.54, "b": 0.54, "c": 0.57}, "frequency_below_which_heat_is_carried_in_100_nm_grains_cm-1": {"50%": 34, "90%": 91}, "percent_of_heat_by_the_lowest_three_branches_in_100_nm_grains": 69, "lattice_thermal_diffusivity_mm2_per_s": 0.51, "isochoric_heat_capacity_MJ_per_m3_K": 1.22, "heat_carriers": {"median_free_path_nm": 7.4, "median_speed_km_per_s": 1.7, "median_lifetime_ps": 3.9, "percent_of_heat_capacity_that_carries_half_the_heat": 0.94}, "frequency_below_which_heat_is_carried_cm-1": {"50%": 29, "90%": 85}, "percent_of_heat_by_frequency_cm-1": {"0 to 20": 31, "20 to 40": 36, "40 to 60": 13, "60 to 80": 8, "80 to 100": 5, "100 to 120": 4, "over 120": 3}, "percent_of_heat_by_branch": {"1": 29, "2": 25, "3": 19, "4": 2, "5": 1, "6": 1, "7 to 42": 22}, "modes_that_carry_the_most_heat": [{"branch": 1, "at": "q = (1/7, 0, 0)", "equivalent_wavevectors": 4, "frequency_cm-1": 8, "speed_km_per_s": 1.7, "lifetime_ps": 55, "percent_of_heat": 3.8}, {"branch": 2, "at": "q = (1/7, 0, 0)", "equivalent_wavevectors": 4, "frequency_cm-1": 9, "speed_km_per_s": 1.8, "lifetime_ps": 48, "percent_of_heat": 3.8}, {"branch": 3, "at": "q = (1/7, 0, 0)", "equivalent_wavevectors": 4, "frequency_cm-1": 19, "speed_km_per_s": 3.8, "lifetime_ps": 11, "percent_of_heat": 3.6}, {"branch": 1, "at": "q = (1/7, 0, 1/7)", "equivalent_wavevectors": 8, "frequency_cm-1": 12, "speed_km_per_s": 1.7, "lifetime_ps": 28, "percent_of_heat": 3.4}, {"branch": 3, "at": "q = (1/7, 0, 1/7)", "equivalent_wavevectors": 8, "frequency_cm-1": 23, "speed_km_per_s": 3.2, "lifetime_ps": 7.4, "percent_of_heat": 3.2}, {"branch": 3, "at": "q = (1/7, 1/7, 1/7)", "equivalent_wavevectors": 8, "frequency_cm-1": 27, "speed_km_per_s": 3.1, "lifetime_ps": 5.9, "percent_of_heat": 2.0}, {"branch": 1, "at": "q = (0, 0, 1/7)", "equivalent_wavevectors": 2, "frequency_cm-1": 9, "speed_km_per_s": 1.8, "lifetime_ps": 54, "percent_of_heat": 2.0}, {"branch": 2, "at": "q = (0, 0, 1/7)", "equivalent_wavevectors": 2, "frequency_cm-1": 9, "speed_km_per_s": 1.8, "lifetime_ps": 54, "percent_of_heat": 2.0}], "heat_capacity_weighted_anharmonic_linewidth_percent_of_frequency": 6.2, "cubic_forces_at_classical_thermal_displacements_percent_of_harmonic": 27, "four_phonon_percent_of_heat_carrying_phonons_scattering": 16, "tunnelling_percent_of_conductivity": 36}, "ground_state": {"method": "r²SCAN+rVV10", "program": "dft", "energy_above_hull_meV_per_atom": 0, "magnetic_order": "none"}, "notes_on_the_results": {"notes": ["The conductivity would be 13% higher without four-phonon scattering, and unchanged in the relaxation-time approximation.", "Our own correction for the longest sound waves, which phono3py's mesh samples poorly, gives 8% of the conductivity.", "The grains' walls are taken to scatter every phonon. The conductivity in grains includes 0.22 W/(m K) of tunnelling, which was calculated again with the walls' scattering added to the modes' widths. The values by axis within one grain include tunnelling.", "Tunnelling isn't calculated again for the mean values without four-phonon scattering and with one isotope of each element, but is held at 0.22 W/(m K).", "By the fitted force constants, the lowest optical mode at Γ is 47 cm⁻¹, with 93% of its kinetic energy on Ba; and the lowest mode of the waves that double the cell, at q = (1/2, 1/2, 0), is 36 cm⁻¹, moving the atoms mostly along c, with 84% of its kinetic energy on Ba and 14% on As. Under 40 cm⁻¹ the fit can be off by tens of cm⁻¹, and can hide a weak instability. A mode can be low because its atoms are heavy, so these shares needn't show which atom is held most loosely.", "At 600 K its phonons are strongly damped. Heat then also shifts their frequencies, which is left out, and can change the value by a third or more.", "A separate calculation of its harmonic spectrum, by frozen waves, found no imaginary mode at its own wavevectors."]}, "run_times": {"this_property": ["Drawing of randomly displaced supercells: 1 s on 4 vCPUs (AMD EPYC).", "r²SCAN+rVV10 single point, 104 runs: from 8 s (42 atoms, 4 k-points) to 39 s (70 atoms, 9 k-points) on 16 vCPUs, summing to 32 min.", "r²SCAN DFPT permittivity and Born charges with their ground state (14 atoms, 4×4×4 k-mesh, further k-points of its own for the field's response): 33 s on 16 vCPUs (AMD EPYC).", "phono3py and FourPhonon, phonon Boltzmann transport with three-phonon scattering and randomly sampled four-phonon processes, after a fit of force constants to given forces (14 atoms, 686 three-phonon q-points): 4.0 min on 16 vCPUs (AMD EPYC).", "Together these used 9.7 vCPU-hours."]}}